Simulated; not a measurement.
{"formula": "Ga2O3", "space_group": "R-3c", "property": "a dopant's or impurity's charge states, levels and formation energy", "of": {"defect": "H on O's site"}, "series": ["Guests on O's site in Ga2O3 (R-3c)", "H on O's site in different crystals"], "results": {"r²SCAN": {"method": {"name": "r²SCAN supercell at one k-point, searched from several starting structures in PBEsol, corrected for its size, and set against HSE06's band edges, with the energies of the states that are stable or nearly so from a larger supercell of 190 atoms", "program": "VASP 6.6.1 for the supercells and the alignment of the band edges, and our DFT code for the host's permittivities, gap in HSE06 and competing phases, with our own scripts for the search, the relaxations and the size correction", "known_error": "As it's run here, 16 levels of single donors were 0.12 eV from measured ones on average, or 39% of their mean depth. It gave no value for 4 more, which may be the harder ones. The tests of the method as it's run here weren't blind: the calculation, and our rules for which values count, were refined after results on those cases had been seen, though nothing was fitted to them. With earlier builds and no larger supercell, a blind test missed our pass mark on 20 donors, whose depths were 0.15 eV from measured ones on average (75% of the mean depth). Formation energies were checked only for 8 interstitial 3d metals in Si, and were 0.43 eV (16%) from measured ones on average, and mostly too low.", "formation_energies": "They are VASP's, all lowered by 0.10 eV, which is our DFT code's difference from it on single points at a charge of +1, each with its own elements. That is because VASP's PAW files here are lighter."}, "values": {"host_band_gap_in_HSE06_eV": 4.64, "stable_charges": [1, 0], "transition_levels": [{"charges": "+1/0", "rests_on": "a hydrogen-like model with r²SCAN's band mass", "above_valence_band_eV": 4.62, "below_conduction_band_eV": 0.02, "kind": "shallow donor"}], "formation_energy_with_fermi_level_at_valence_band_top_eV": {"+1": -1.78, "0": 2.84}, "formation_energy_with_fermi_level_in_mid_gap_eV": 0.54, "growth_for_these_energies": {"favours_the_defect": "most", "chemical_potentials_from_elements_at_0_K_eV": {"H": -0.71, "O": -3.34}, "in_equilibrium_with": ["H₂ gas at 1000 K and 1 bar", "solid GaO from our own calculations"]}}, "bader_charges": {"method": "Bader's partition of r²SCAN's density in our DFT code, on VASP's structures and spins, in units of e. They are usually much smaller than formal charges.", "by_the_cell's_charge": {"+1": {"guest": -0.53, "atom_that_it_replaces": -1.34, "nearest_neighbours": [{"element": "Ga", "count": 2, "mean_charge": 1.92, "in_the_perfect_crystal": 2.01}]}}}, "second_code": {"method": "Our DFT code repeated the stable states in r²SCAN as single points on VASP's structures and spins, with its own PAW files and its own energies of the elements. It then searched each for a lower electronic state, with the spin free and the atoms held. The structures, the band edges, any change in a larger supercell and any hydrogen-like estimate are taken from the first calculation, so those aren't checked.", "formation_energy_from_the_elements_in_mid_gap": {"VASP_eV": 3.27, "dft_eV": 3.16, "difference_as_percent": -3.2}, "search_by_charge": {"+1": "It found no state more than 0.05 eV lower."}}}, "HSE06": {"method": {"name": "HSE06 supercell at one k-point, with the atoms relaxed from where r²SCAN left them after a search in PBEsol, and corrected for its size, with r²SCAN's changes of energy in a larger supercell of 190 atoms", "program": "Our DFT code, after the semilocal runs in VASP 6.6.1, with our own scripts for the search, the relaxations and the size correction", "known_error": "As it's run here, 19 levels of single donors were 0.10 eV from measured ones on average, or 32% of their mean depth. It gave no value for 1 more, which may be the harder ones. The tests of the method as it's run here weren't blind: the calculation, and our rules for which values count, were refined after results on those cases had been seen, though nothing was fitted to them. With an earlier build of VASP, no larger supercell and the atoms held, a blind test missed our pass mark on 20 donors, whose depths were 0.13 eV from measured ones on average (59% of the mean depth)."}, "values": {"host_band_gap_eV": 4.64, "stable_charges": [1, 0], "transition_levels": [{"charges": "+1/0", "rests_on": "a hydrogen-like model with r²SCAN's band mass", "above_valence_band_eV": 4.62, "below_conduction_band_eV": 0.02, "kind": "shallow donor"}]}}, "DD-RSH-CAM": {"method": {"name": "DD-RSH-CAM supercell at one k-point, with the atoms relaxed from where r²SCAN left them after a search in PBEsol, and corrected for its size, with r²SCAN's changes of energy in a larger supercell of 190 atoms", "program": "Our DFT code, after the semilocal runs in VASP 6.6.1, with our own scripts for the search, the relaxations and the size correction", "known_error": "As it's run here, 20 levels of single donors were 0.15 eV from measured ones on average, or 50% of their mean depth, and mostly too deep. The tests of the method as it's run here weren't blind: the calculation, and our rules for which values count, were refined after results on those cases had been seen, though nothing was fitted to them. With an earlier build of VASP, no larger supercell and the atoms held, a blind test missed our pass mark on 17 donors, whose depths were 0.19 eV from measured ones on average (79% of the mean depth)."}, "values": {"host_band_gap_eV": 5.89, "stable_charges": [1, 0], "transition_levels": [{"charges": "+1/0", "rests_on": "a hydrogen-like model with r²SCAN's band mass", "above_valence_band_eV": 5.87, "below_conduction_band_eV": 0.02, "kind": "shallow donor"}]}}}, "agreement": "The functionals r²SCAN, HSE06 and DD-RSH-CAM agree that this defect can turn positive (a donor level), and that it is stable at a charge of +1 and 0. A level counts here however deep it is, and needn't dope the crystal. The one level that can be compared is (+1/0): r²SCAN, HSE06 and DD-RSH-CAM make it shallow by the same hydrogen-like model, and differ by under 1% of the gap. These results aren't independent: the hybrids start from r²SCAN's structures and spins, or from each other's, and try no other charge, and r²SCAN takes HSE06's band edges.", "formation_energy_from_the_elements_in_mid_gap": {"about": "The guest comes from its element at 0 K, and any atom that it replaces returns to its own, so no compound limits their chemical potentials. The Fermi level is in the middle of HSE06's gap, and each method has its own lowest charge there. The elements have r²SCAN's structures and magnetic orders in each method, but for weak moments and moves worth under 0.05 eV, and any change that r²SCAN found in a larger supercell is added in each. Unless it's noted otherwise, the r²SCAN and rev-vdW-DF2 values are VASP's, shifted by our DFT code's difference from it on single points in r²SCAN. The HSE06 value comes from the same code and supercells as its levels, with no dispersion forces. The rev-vdW-DF2 value comes from single points in VASP on r²SCAN's structures and spins, at each charge within 0.5 eV of the lowest in r²SCAN. HSE06's and rev-vdW-DF2's formation energies haven't been checked against measurements.", "r²SCAN": {"program": "VASP, shifted towards our DFT code", "charge": 1, "energy_eV": 3.16}, "HSE06": {"program": "our DFT code", "charge": 1, "energy_eV": 2.96, "by_charge_with_fermi_level_at_valence_band_top_eV": {"+1": 0.64}}, "rev-vdW-DF2": {"program": "VASP, shifted towards our DFT code", "charge": 1, "energy_eV": 3.05}, "agreement": {"on_the_sign": "they agree", "spread_eV": 0.2, "spread_as_percent_of_the_mean_size": 7}}, "explaining_quantities": {"about": "These are for the first supercell, and the charges that came out stable, except those whose energy is only an estimate. Each functional relaxes from the last one's structure, and stops once it's predicted to gain under 8 meV more (16 in r²SCAN, after its first step), so distances may be a few hundredths of an Å off its own minimum, or still the last one's. One k-point can split bonds that should be equal, by as much as 6% for a soft centre in a narrow gap, and so a splitting of that size doesn't show a real distortion. A guest's move off its site may be false too. Orbitals are Kohn–Sham ones at the supercell's one k-point, which misses the band edges, and count from that functional's own valence-band top with no correction for the cell's charge, so they aren't transition levels. The nearest atoms needn't all be bonded.", "host_band_edges_on_r²SCAN's_structure_with_the_mean_potentials_aligned": {"r²SCAN": {"valence_band_top_eV": 0.0, "conduction_band_bottom_eV": 3.54}, "HSE06": {"valence_band_top_eV": -0.8, "conduction_band_bottom_eV": 3.83}}, "host_static_permittivity_in_r²SCAN_principal_values": [12.3, 12.3, 18.1], "r²SCAN": {"moments_and_shares": "within VASP's atomic spheres", "nearest_atoms_of_the_replaced_atom_Å": {"Ga": [1.93, 1.93, 2.07, 2.07]}, "by_charge": {"+1": {"nearest_atoms_Å": {"Ga": [1.85, 1.86, 2.41, 2.41]}, "guest_off_its_site_Å": 0.27, "largest_move_of_a_host_atom_Å": 0.13, "the_cell's_moment_μB": 0, "highest_filled_orbital": {"eV": -0.13, "percent_on_the_guest": 2}, "lowest_empty_orbital": {"eV": 4.61, "percent_on_the_guest": 1}}}}, "HSE06": {"moments_and_shares": "Hirshfeld's and Voronoi's, in our DFT code", "nearest_atoms_of_the_replaced_atom_Å": {"Ga": [1.93, 1.93, 2.07, 2.07]}, "by_charge": {"+1": {"nearest_atoms_Å": {"Ga": [1.87, 1.87, 2.4, 2.4]}, "guest_off_its_site_Å": 0.25, "largest_move_of_a_host_atom_Å": 0.14, "the_cell's_moment_μB": 0, "highest_filled_orbital": {"eV": -0.08, "percent_on_the_guest": 19}, "lowest_empty_orbital": {"eV": 5.74, "percent_on_the_guest": 3}}}}, "DD-RSH-CAM": {"moments_and_shares": "Hirshfeld's and Voronoi's, in our DFT code", "nearest_atoms_of_the_replaced_atom_Å": {"Ga": [1.93, 1.93, 2.07, 2.07]}, "by_charge": {"+1": {"nearest_atoms_Å": {"Ga": [1.89, 1.9, 2.4, 2.4]}, "guest_off_its_site_Å": 0.25, "largest_move_of_a_host_atom_Å": 0.14, "the_cell's_moment_μB": 0, "highest_filled_orbital": {"eV": 0.07, "percent_on_the_guest": 31}, "lowest_empty_orbital": {"eV": 7.07, "percent_on_the_guest": 3}}}}}, "structure": {"host": {"relaxed_in": "r²SCAN", "relaxed_by": "our DFT code", "cell": {"a": 4.986, "c": 13.444}, "sites": [["Ga", "12c", 0, 0, 0.1446], ["O", "18e", 0.3036, 0, 0.25]], "starting_structure": "a measured one from the Crystallography Open Database"}, "defect_in_r²SCAN": {"supercell_vectors_Å": [[-4.986, -8.635, 0.0], [-9.971, 0.0, 0.0], [-4.986, -2.878, -8.962]], "the_16_nearest_atoms_from_the_guest_by_charge_Å": {"+1": [["Ga", 0.74, 1.46, -0.87], ["Ga", 0.75, -1.46, 0.87], ["Ga", -1.88, 0.0, 1.5], ["Ga", -1.89, 0.01, -1.5], ["O", 1.46, 0.13, -2.23], ["O", 1.47, -0.13, 2.23], ["O", -0.81, -1.41, 2.21], ["O", -0.81, 1.41, -2.21], ["O", 2.45, 1.31, 0.0], ["O", 2.45, -1.31, 0.0], ["O", -2.48, 1.26, -0.01], ["O", -2.48, -1.26, 0.01], ["O", -1.01, -1.53, -2.19], ["O", -1.01, 1.53, 2.19], ["O", -0.04, 2.98, -0.01], ["O", -0.03, -2.98, 0.01]]}}}, "notes": {"on all the methods": ["Charges from +1 to −1 were calculated, in a supercell of 80 atoms whose images lie 10.0 Å apart. There, at one mean-value k-point, away from Γ, VASP relaxed 17 defect structures with PBEsol, and then, with r²SCAN, the best at each charge that the defect held. A relaxation stops, often at its first step in the second functional, once it is predicted to gain under 4 meV more in the first or 8 meV in the second (16 after its first step), and that gain is counted. One that runs out of steps may have up to 50 meV left. The size correction (after Kumagai and Oba) uses a static permittivity of 12.3 to 18.1 by axis. Of the structures in PBEsol, 4 began from random distortions, at a charge of +1. Where PBEsol left other forms near the best there, the lowest few were relaxed in r²SCAN too. Last, one in PBEsol began from the best structure of a nearby charge. That stage found no clearly lower state that is counted.", "At a charge of −1 the extra electrons spread widely from each of the search's usual starting structures that settled in PBEsol, whose conduction band lies too low. So four distorted starting structures were relaxed again at a k-point where that band lies 0.94 eV higher. The lowest structure that kept those electrons localised was relaxed in r²SCAN at the usual k-point, and kept them there too.", "Only the nearest neighbours are listed, so longer bonds may be left out.", "Every value leaves out spin–orbit coupling, which in r²SCAN hardly changes the host's gap.", "The host was relaxed with its symmetry kept. On a coarser k-mesh that both codes took, VASP's gap with the supercell's PAW files differs from our DFT code's in HSE06 by −0.019 eV (−0.4%), and in DD-RSH-CAM by −0.041 eV (−0.7%). The conduction-band bottom is set by our DFT code's gap, so depths below it from VASP's cells would change by as much against VASP's own.", "DD-RSH-CAM's share of exact exchange comes from the electronic permittivity in r²SCAN, and wasn't made self-consistent. Fitted to the screening in the random-phase approximation on r²SCAN's bands, its inverse range is 1.53 Å⁻¹.", "The search can still miss a lower structure. In 91 settled defects of a random sample, twelve further random starting structures at each charge that they held lowered the least energy at some Fermi level by over 0.1 eV in 11, in r²SCAN's first supercell. The median of those falls was 0.4 eV (17% of the gap), and the largest 1.9 eV. Counting unstable charges too, 27 of 424 states fell by over 0.1 eV. This record's values include no such further random structures.", "To scale any error here, 0.1 eV is 2.2% of this crystal's gap in HSE06. The tests and other runs of ours that the methods' notes cite mostly used earlier builds of the programs."], "on r²SCAN": ["Aligned by the mean electrostatic potential, HSE06's valence-band top lies 0.80 eV below r²SCAN's, and its conduction-band bottom 0.29 eV above r²SCAN's, whose gap is 3.54 eV with the supercell's settings. Unless it is said below, a deep level stays put while those edges move, so its depth changes by that edge's shift.", "With r²SCAN, VASP also relaxed the states that are stable or nearly so in a larger supercell, of 190 atoms whose images lie 13.3 Å apart, and corrected them likewise. That changed their energies by −0.02 eV at +1. The results include those changes, while the structures are the first cell's. Any other charge takes the change of the nearest one that was repeated. Counting from the valence-band top, the first cell alone gave (+1/0) shallow, about 0.018 eV from the conduction-band bottom by a hydrogen-like model.", "The level (+1/0) is shallow: no deeper state of its electron was found by a search that began in PBEsol, and a hydrogen-like model with a calculated band mass of 0.26 free-electron masses binds it by roughly 0.018 eV.", "At a charge of +1, it has 2 Ga at 1.85 Å, where O had 4 Ga at 1.93 to 2.07 Å (of which 2 Ga are now 2.41 Å away), and lies 0.3 Å off the site.", "With the Fermi level at the valence-band top, the formation energy is 8.69 eV at a charge of −1. By these runs that charge is never stable, and in a larger cell the defect may not keep it.", "H₂ and O₂ are taken as no richer than at 1000 K and 1 bar, and all else is at 0 K. With the Fermi level less than 1.78 eV above the valence-band top its energy is below zero, so it would form until it had pushed the Fermi level back.", "HSE06 often makes so wide a gap too narrow, by a few tenths of an eV or, in the widest, by over 2 eV, so levels may lie further from one edge or both than is given, and one just inside the true gap may be missed. The edges' error also passes into the formation energies of charged states, and of those with a shallow or localised carrier.", "The chemical potentials rest on energies at 0 K in r²SCAN, by our DFT code, of the elements, the host and any competing phases, each relaxed within its symmetry and searched for lower magnetic states in small cells. Those phases were picked from lists of known and predicted crystals by earlier calculations and learned potentials' estimates, so one may have been missed. Unmeasured cells that seem to be only the host with a little of the guest weren't counted.", "The potentials depend on a compound of which our lists have no measured structure. If it isn't really so stable, the defect would usually cost less.", "By these energies, which may misrank them, this crystal lies at least 17 meV per atom above another form of its formula. Competing phases that are at least four fifths that formula were raised by as much for that part of their atoms, or that difference would count many times over."], "on HSE06": ["Our DFT code then relaxed the perfect cell and three of the defect's structures in HSE06, on the same lattice. The perfect cell's atoms hardly moved. The valence-band top and the gap of 4.64 eV are HSE06's by our DFT code for the crystal's own cell, whose atoms were relaxed likewise, but on a k-mesh and with its symmetry kept. That hardly changed the gap.", "At each structure's end our DFT code searched for a lower electronic state, with the net spin free. The atoms were held in that search, so it can miss a state that is lower only once they have moved. For the states that count it found none more than 0.03 eV lower.", "With r²SCAN, VASP also relaxed the states that are stable or nearly so in a larger supercell, of 190 atoms whose images lie 13.3 Å apart, and corrected them likewise. That changed their energies by −0.02 eV at +1. HSE06 wasn't run in that cell, and its energies at those charges are given the same changes. Any other charge takes the change of the nearest one that was repeated.", "As the Fermi level rises through the gap, the defect's charge goes from +1 to 0. (+1/0) is shallow: no deeper state of its electron was found, and a hydrogen-like model with a calculated band mass of 0.26 free-electron masses binds it by roughly 0.018 eV. No negative state was found to be stable in the gap.", "Counting from the valence-band top, the study from r²SCAN's energies, in the same gap, has (+1/0) shallow, about 0.018 eV from the conduction-band bottom by a hydrogen-like model.", "At a charge of +1, it has 2 Ga at 1.87 Å, where O had 4 Ga at 1.93 to 2.07 Å (of which 2 Ga are now 2.40 Å away), and lies 0.3 Å off the site.", "In HSE06 some of the charge is in a band at a charge of 0, so that state is left out.", "The defect's own relaxation in HSE06 gained 0.01 eV at +1 and 0.04 eV at −1.", "These further numbers aren't settled. A state at a charge of 0 isn't counted, since some of the charge is in a band. If it is counted, then by HSE06's own states, at +1, 0 and −1, (+1/0) lies 0.82 eV inside the conduction band. The energy of so spread an electron depends on the cell. At its one k-point, the perfect crystal's lowest empty level lies 1.18 eV above the conduction-band bottom, and the electron gains up to 0.17 eV by exchange with itself.", "A shallow level's depth isn't the hybrid's own, since the model takes the mass and permittivity that the study in r²SCAN used. HSE06 often makes so wide a gap too narrow, by a few tenths of an eV or, in the widest, by over 2 eV, so levels may lie further from one edge or both than is given, and one just inside the true gap may be missed."], "on DD-RSH-CAM": ["Our DFT code then relaxed the perfect cell and three of the defect's structures in DD-RSH-CAM, on the same lattice. The perfect cell's atoms moved by up to 0.01 Å, which gained 0.00 eV, and the defect's structures were given the same moves beforehand. The valence-band top and the gap of 5.89 eV are DD-RSH-CAM's by our DFT code for the crystal's own cell, whose atoms were relaxed likewise, but on a k-mesh and with its symmetry kept. That hardly changed the gap. DD-RSH-CAM's share of exact exchange falls from 100% at short range to 25% at long range, which is the inverse of the crystal's electronic permittivity, and is half way between at 0.3 Å.", "At each structure's end our DFT code searched for a lower electronic state, with the net spin free. The atoms were held in that search, so it can miss a state that is lower only once they have moved. For the states that count it found none more than 0.03 eV lower.", "With r²SCAN, VASP also relaxed the states that are stable or nearly so in a larger supercell, of 190 atoms whose images lie 13.3 Å apart, and corrected them likewise. That changed their energies by −0.02 eV at +1. DD-RSH-CAM wasn't run in that cell, and its energies at those charges are given the same changes. Any other charge takes the change of the nearest one that was repeated.", "As the Fermi level rises through the gap, the defect's charge goes from +1 to 0. (+1/0) is shallow: no deeper state of its electron was found, and a hydrogen-like model with a calculated band mass of 0.26 free-electron masses binds it by roughly 0.018 eV. No negative state was found to be stable in the gap (though the crossing (+1/−1) lies only 0.34 eV inside the conduction band).", "Counting from the valence-band top, the study from r²SCAN's energies, in HSE06's gap of 4.6 eV, has (+1/0) shallow, about 0.018 eV from the conduction-band bottom by a hydrogen-like model.", "At a charge of +1, it has 2 Ga at 1.90 Å, where O had 4 Ga at 1.93 to 2.07 Å (of which 2 Ga are now 2.40 Å away), and lies 0.3 Å off the site.", "At a charge of −1 it can rearrange, but the best such structure that was found misses being stable by 0.70 eV where it comes nearest: it has 2 Ga at 1.52 to 2.18 Å, where O had 4 Ga at 1.93 to 2.07 Å (of which 2 Ga are now 2.22 to 2.46 Å away), and lies 0.6 Å off the site.", "In DD-RSH-CAM some of the charge is in a band at a charge of 0, so that state is left out.", "The defect's own relaxation in DD-RSH-CAM gained 0.03 eV at +1 and 0.07 eV at −1.", "These further numbers aren't settled. A state at a charge of 0 isn't counted, since some of the charge is in a band. If it is counted, then by DD-RSH-CAM's own states, at +1, 0 and −1, (+1/0) lies 0.57 eV inside the conduction band. The energy of so spread an electron depends on the cell. At its one k-point, the perfect crystal's lowest empty level lies 1.25 eV above the conduction-band bottom, and the electron gains up to 0.48 eV by exchange with itself.", "A shallow level's depth isn't the hybrid's own, since the model takes the mass and permittivity that the study in r²SCAN used. In our tests on oxides of Zn, Cd or main-group metals, DD-RSH-CAM's gap was usually wider than the measured one, in nine of them by 0.7 eV on average. So this gap may be too wide, and levels may lie nearer one edge or both than is given."]}, "run_times": ["HSE06 single point, with a search for lower states, in our DFT code (80 atoms): 14 s on one H200.", "HSE06 relaxation, with a search for lower states, in our DFT code, 4 runs (80 atoms): 13 to 18 s each on one H200.", "HSE06 band edges of the host in our DFT code (10 atoms): 11 s on 16 vCPUs (AMD EPYC).", "HSE06 relaxation of the host's own cell in our DFT code (10 atoms): 19 s on 8 vCPUs (AMD EPYC).", "DD-RSH-CAM single point, with a search for lower states, in our DFT code (80 atoms): 18 s on one H200.", "DD-RSH-CAM relaxation, with a search for lower states, in our DFT code, 4 runs (80 atoms): 13 to 28 s each on one H200.", "DD-RSH-CAM band edges of the host in our DFT code (10 atoms): 16 s on 16 vCPUs (AMD EPYC).", "DD-RSH-CAM relaxation of the host's own cell in our DFT code (10 atoms): 51 s on 8 vCPUs (AMD EPYC).", "DD-RSH-CAM band edges of the host in our DFT code (10 atoms): 34 s on 8 vCPUs (AMD EPYC).", "HSE06 single point of a reference in our DFT code, 2 runs (2 atoms): 5 to 10 s each on 8 vCPUs (AMD EPYC).", "r²SCAN single point, with a search for lower states, in our DFT code, 2 runs (80 atoms): 65 to 69 s each on 8 vCPUs (Intel Xeon).", "r²SCAN single point of a reference in our DFT code, 2 runs (2 atoms): 4 to 9 s each on 8 vCPUs (AMD EPYC)."]}